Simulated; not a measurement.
{"formula": "SrLaGe4", "space_group": "I-4m2", "property": "optical response and colour of a metal", "method": {"name": "r²SCAN", "program": "dft", "known_error": "In our tests on 21 metals, its reflectance near 633 nm missed the measured one by 4 percentage points in the median, but by 19 to 28 in copper, TiN and AuAl₂, and in an earlier test by 38 in VN."}, "notes": ["The spectrum is that of independent particles, without local fields or spin–orbit coupling. The free electrons' damping isn't calculated, but taken as 0.1 eV. The transitions between bands are smeared by 0.1 eV, and their lifetimes, which would smooth peaks and dips, are left out.", "A reflectance is a flat surface's at normal incidence, and the colour is that of its mirror reflection in daylight. They and ε are means over polarisations. The film is free-standing and has that mean ε, and the sunlight is AM1.5G. The sphere is far smaller than the wavelength, and a value for a range is a mean over photon energy.", "r²SCAN misplaces the f levels of La, so the transitions from or to them are unreliable.", "The lowest plasmon is taken as the first energy at which ε₁ rises through zero with an ε₂ under 2, or under 5 if that zero is sharp. The strongest peak of energy loss can lie far higher. Over 8 eV ε₁ often grazes zero, so the plasmon can be many eV wide, and another zero could have counted. Its energy hasn't been tested against measurement."], "structure": {"cell": {"a": 4.583, "c": 14.127}, "sites": [["Sr", "2a", 0, 0, 0], ["La", "2c", 0, 0.5, 0.25], ["Ge", "4e", 0, 0, 0.4128], ["Ge", "4f", 0, 0.5, 0.6653]], "relaxed_in": "r²SCAN", "starting_structure": "a calculated one from the Open Quantum Materials Database"}, "values": {"unscreened_plasma_energy_of_free_electrons_eV": 3.56, "least_unscreened_plasma_energy_over_polarisations_eV": 2.98, "polarisation_of_plasmon_and_onset": "across c", "lowest_plasmon_eV": 13.52, "interband_onset_eV": null, "reflectance_percent": {"450 nm": 46, "550 nm": 48, "633 nm": 52, "650 nm": 52}, "permittivity_at_633_nm": {"ε1": -0.16, "ε2": 17}, "interband_ε2": {"0.5 eV": 26, "0.75 eV": 24, "1 eV": 34, "1.25 eV": 39, "1.5 eV": 26, "2 eV": 17, "3 eV": 16, "5 eV": 7.8}, "plasmonic_quality_−ε1/ε2_at_633_nm": 0.01, "colour_CIELAB": {"L*": 75, "a*": 2, "b*": 3, "C*": 3}, "sunlight_absorbed_by_an_opaque_piece_percent": 44, "daylight_through_a_10_nm_film_percent": 28, "width_of_hyperbolic_range_eV": 0.0, "absorption_of_a_small_sphere_in_water_um2_per_um3": {"400 to 700 nm": 16, "700 to 1350 nm": 5.0}, "mean_interband_ε2_from_800_to_2500_nm": 31}, "ground_state": {"method": "r²SCAN", "program": "dft", "energy_above_hull_meV_per_atom": 22, "magnetic_order": "none"}, "notes_on_the_results": {"notes": ["The free electrons' plasma energy is 3.56 eV (3.8 across c and 3.0 along c). The plasmon is given for light polarised across c, where the crystal conducts best. That polarisation's ε₁ first rises through zero at 0.76 eV, but with an ε₂ of 31 that is too damped to count as a plasmon. The lowest zero that is sharp, or has little loss, is the plasmon at 13.52 eV.", "Up to 8 eV, the mean ε₂ of the transitions between bands has a local peak of 45 at 1.2 eV. For light polarised across c, the ε₂ of the transitions between bands is already over 1 at 0.3 eV, the lowest energy that is looked at, so no onset is given. A clear window, in which it stays under 1 just above the plasmon, is looked for only where the plasmon lies under 5 eV.", "At 633 nm, by axis, ε is −0.82 + 15i across c and 1.2 + 21i along c. Depending on the polarisation, it reflects 50% across c and 54% along c, a contrast of 3 points by the unrounded values.", "The absorption of a small sphere of it in water has no strong, clear peak between 0.5 and 5 eV, but rises to 66 μm² per μm³ by 5 eV. The sphere's plasmon needs ε₁ near −3.5 and a small ε₂.", "From 1.13 eV to 1.47 eV, ε₁ is negative for one polarisation and positive for another, and that is the widest of several such stretches. But to count as hyperbolic it has to be larger in size than ε₂ in both, and no such range is 0.05 eV wide. Within that stretch it comes nearest at 1.26 eV, where ε is −12 + 33i across c and 18 + 50i along c."]}, "run_times": {"this_property": ["r²SCAN single point with independent-particle optics (6 atoms, 400 k-points, 200-point k-mesh for the optics, 99 bands, k·p interpolation between the k-points): 44 s on 4 vCPUs (AMD EPYC)."]}}